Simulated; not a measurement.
{"formula": "HoCu3Fe4O12", "space_group": "Im-3", "property": "shifts of the vibrations at Γ with pressure", "method": {"name": "harmonic modes at Γ, from force constants by displacements in r²SCAN+U, in cells with 2% less and more volume, with the shape and atoms relaxed, in the same magnetic order", "program": "Our DFT code, with our own scripts for the modes and their slopes", "known_error": "We haven't tested a magnet's slopes against measurement, but in 14 insulators without moments, half of 62 measured slopes, all under 10 cm⁻¹ per GPa, were met within 0.4."}, "notes": ["A Grüneisen parameter is −d ln ν/d ln V, and a slope is that times the frequency over the bulk modulus, both at zero pressure and 0 K.", "Under 50 cm⁻¹ neither a Grüneisen parameter nor a slope counts as a value, since a small error in the forces can change them much.", "In our tests, two codes' Grüneisen parameters differed by up to 0.15 for lines above 170 cm⁻¹, and mostly by up to 0.4 for those from 90 to 150, and none under 90 was compared. For a line near 90 cm⁻¹ that pressure softens fast, they were −5.9 and −4.4.", "Polar modes are taken at their transverse frequencies.", "Our tests of these vibrations against measurement had no crystal with a partly filled 4f shell in the core.", "The remaining notes are on the crystal's structure and ground state.", "The measured crystal that matches it was made under high pressure, and may be only metastable at normal pressure.", "Ho is calculated as trivalent, with its 4f electrons held in the core, so their moment and levels are left out. Its PAW file is pslibrary's, regenerated with an added f projector that was set by agreement with VASP.", "r²SCAN binds monovalent Cu in oxides too weakly against divalent Cu and the metal, by about 0.1 eV for each Cu atom in our test against measurement. So it makes Cu₂O unstable against CuO and Cu, though the real one is stable.", "In our tests on oxides, the gap in r²SCAN with a U missed measured ones by 0.5 eV on average, and was about as often too wide as too narrow.", "r²SCAN+U can choose the wrong magnetic order, or give one to a crystal that really has none."], "structure": {"cell": {"a": 7.357}, "sites": [["Ho", "2a", 0, 0, 0], ["Cu", "6b", 0, 0.5, 0.5], ["Fe", "8c", 0.25, 0.25, 0.25], ["O", "24g", 0, 0.1644, 0.3078]], "relaxed_in": "r²SCAN+U (U = 2.5 eV on Fe)", "starting_structure": "a measured one from the Crystallography Open Database"}, "values": {"highest_mode_slope_cm-1_per_GPa": 4.3, "highest_mode_gruneisen_parameter": 1.49, "least_gruneisen_parameter_of_modes_from_50_cm-1": 0.2, "modes": [{"frequency_cm-1": 48, "symmetry": "Tu", "allowed_in": "infrared", "gruneisen_parameter": null, "slope_cm-1_per_GPa": null, "kinetic_energy_and_motion": "Ho 66%"}, {"frequency_cm-1": 151, "symmetry": "Tu", "allowed_in": "infrared", "gruneisen_parameter": 0.2, "slope_cm-1_per_GPa": 0.1, "kinetic_energy_and_motion": "Cu 59%, Fe 22%, O 19%"}, {"frequency_cm-1": 164, "symmetry": "Eu", "allowed_in": "neither Raman nor infrared", "gruneisen_parameter": 0.3, "slope_cm-1_per_GPa": 0.3, "kinetic_energy_and_motion": "Fe 92%"}, {"frequency_cm-1": 172, "symmetry": "Tu", "allowed_in": "infrared", "gruneisen_parameter": 0.58, "slope_cm-1_per_GPa": 0.5, "kinetic_energy_and_motion": "Cu 56%, O 28%"}, {"frequency_cm-1": 207, "symmetry": "Au", "allowed_in": "neither Raman nor infrared", "gruneisen_parameter": 0.45, "slope_cm-1_per_GPa": 0.4, "kinetic_energy_and_motion": "Fe 88%"}, {"frequency_cm-1": 222, "symmetry": "Tg", "allowed_in": "Raman", "gruneisen_parameter": 0.83, "slope_cm-1_per_GPa": 0.9, "kinetic_energy_and_motion": "O 100%"}, {"frequency_cm-1": 233, "symmetry": "Tu", "allowed_in": "infrared", "gruneisen_parameter": 0.87, "slope_cm-1_per_GPa": 1.0, "kinetic_energy_and_motion": "Fe 53%, Cu 40%"}, {"frequency_cm-1": 274, "symmetry": "Tu", "allowed_in": "infrared", "gruneisen_parameter": 1.23, "slope_cm-1_per_GPa": 1.6, "kinetic_energy_and_motion": "O 55%, Fe 38%"}, {"frequency_cm-1": 309, "symmetry": "Tu", "allowed_in": "infrared", "gruneisen_parameter": 1.55, "slope_cm-1_per_GPa": 2.2, "kinetic_energy_and_motion": "Fe 72%, O 24%"}, {"frequency_cm-1": 334, "symmetry": "Tu", "allowed_in": "infrared", "gruneisen_parameter": 1.13, "slope_cm-1_per_GPa": 1.8, "kinetic_energy_and_motion": "Fe 47%, O 27%, Cu 26%"}, {"frequency_cm-1": 335, "symmetry": "Eg", "allowed_in": "Raman", "gruneisen_parameter": 0.98, "slope_cm-1_per_GPa": 1.5, "kinetic_energy_and_motion": "O 100%"}, {"frequency_cm-1": 419, "symmetry": "Tu", "allowed_in": "infrared", "gruneisen_parameter": 0.92, "slope_cm-1_per_GPa": 1.8, "kinetic_energy_and_motion": "O 53%, Cu 34%"}, {"frequency_cm-1": 445, "symmetry": "Tg", "allowed_in": "Raman", "gruneisen_parameter": 2.16, "slope_cm-1_per_GPa": 4.5, "kinetic_energy_and_motion": "O 100%; stretches Fe–O"}, {"frequency_cm-1": 457, "symmetry": "Ag", "allowed_in": "Raman", "gruneisen_parameter": 0.85, "slope_cm-1_per_GPa": 1.8, "kinetic_energy_and_motion": "O 100%"}, {"frequency_cm-1": 485, "symmetry": "Tg", "allowed_in": "Raman", "gruneisen_parameter": 1.68, "slope_cm-1_per_GPa": 3.8, "kinetic_energy_and_motion": "O 100%; stretches Cu–O and Fe–O"}, {"frequency_cm-1": 501, "symmetry": "Tu", "allowed_in": "infrared", "gruneisen_parameter": 1.92, "slope_cm-1_per_GPa": 4.5, "kinetic_energy_and_motion": "O 86%; stretches Fe–O"}, {"frequency_cm-1": 501, "symmetry": "Au", "allowed_in": "neither Raman nor infrared", "gruneisen_parameter": 2.34, "slope_cm-1_per_GPa": 5.5, "kinetic_energy_and_motion": "O 88%; stretches Fe–O"}, {"frequency_cm-1": 522, "symmetry": "Eu", "allowed_in": "neither Raman nor infrared", "gruneisen_parameter": 2.21, "slope_cm-1_per_GPa": 5.4, "kinetic_energy_and_motion": "O 92%; stretches Fe–O"}, {"frequency_cm-1": 570, "symmetry": "Ag", "allowed_in": "Raman", "gruneisen_parameter": 1.17, "slope_cm-1_per_GPa": 3.1, "kinetic_energy_and_motion": "O 100%; stretches Cu–O"}, {"frequency_cm-1": 592, "symmetry": "Tu", "allowed_in": "infrared", "gruneisen_parameter": 1.46, "slope_cm-1_per_GPa": 4.1, "kinetic_energy_and_motion": "O 76%, Cu 23%; stretches Cu–O"}, {"frequency_cm-1": 597, "symmetry": "Tg", "allowed_in": "Raman", "gruneisen_parameter": 1.35, "slope_cm-1_per_GPa": 3.8, "kinetic_energy_and_motion": "O 100%; stretches Fe–O"}, {"frequency_cm-1": 605, "symmetry": "Eg", "allowed_in": "Raman", "gruneisen_parameter": 1.18, "slope_cm-1_per_GPa": 3.4, "kinetic_energy_and_motion": "O 100%; stretches Cu–O"}, {"frequency_cm-1": 612, "symmetry": "Tu", "allowed_in": "infrared", "gruneisen_parameter": 1.49, "slope_cm-1_per_GPa": 4.3, "kinetic_energy_and_motion": "O 89%; stretches Cu–O and Fe–O"}], "bulk_modulus_GPa": 213}, "ground_state": {"method": "r²SCAN+U", "program": "our DFT code", "energy_above_hull_meV_per_atom": 28, "magnetic_order_without_4f_moments": "antiferromagnetic"}, "notes_on_the_results": {"notes": ["A separate calculation of its harmonic spectrum, by frozen waves, found no imaginary mode at its own wavevectors."]}, "run_times": {"this_property": ["Our DFT code, r²SCAN+U relaxation in a fixed cell, 3 runs (40 atoms, 5×5×5 k-mesh, spin-polarised): from 20 s (1 step) to 41 s (3 steps) on 16 vCPUs (AMD EPYC), summing to 95 s.", "Our DFT code, r²SCAN+U finite-difference Γ-point phonons with their ground state, 3 runs (40 atoms, spin-polarised): from 20 min (54 k-points) to 1.7 h (250 k-points) on 16 vCPUs (Intel Xeon), summing to 3.6 h.", "Our DFT code, r²SCAN+U finite-difference Γ-point phonons with their ground state (40 atoms, 250 k-points, spin-polarised): 47 min on 32 vCPUs (Intel Xeon).", "Together these used 83 vCPU-hours."]}}